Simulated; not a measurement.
{"formula": "C16H12CoN2O6", "space_group": "P2_1/c", "property": "Bader charges", "method": {"name": "r²SCAN+rVV10, with Bader's analysis of the density", "program": "our DFT code", "known_error": "In our tests on over 100 crystals, our DFT code's and VASP's mean charges of an element differed by 0.01 e in the median, and by about 0.3 e at most, in perchlorates, where our DFT code's match a calculation with all the electrons."}, "notes": ["Sites are numbered by element in the order of the structure's list, and are given only where an element's atoms differ by 0.05 e or more.", "A Bader charge is not an oxidation state: in a salt it's usually smaller, and in an alloy it also counts how the atoms share the space.", "Our own script averages the atoms' charges, and gives any maximum of the density on a bond between two like atoms of a non-metal or metalloid to those atoms.", "The remaining notes are on the crystal's structure and ground state.", "Without a U, the gap in r²SCAN+rVV10 of a compound with moments on an open d shell can be several times too narrow.", "r²SCAN+rVV10 can choose the wrong magnetic order, or give one to a crystal that really has none."], "caution": "The crystal's structure or ground state is in some doubt; see the notes after the results.", "values": {"mean_charges_e": {"N": -1.28, "H": 0.28, "Co": 1.48, "C": 0.33, "O": -1.26}, "charges_of_unlike_sites_e": {"H1": 0.63, "H2": 0.63, "H3": 0.09, "H4": 0.09, "H5": 0.11, "H6": 0.12, "C1": 1.67, "C2": -0.02, "C3": -0.01, "C4": -0.02, "C5": 0.01, "C6": 0.0, "C7": 0.08, "C8": 0.94, "O1": -1.24, "O2": -1.29, "O3": -1.26}, "mean_basin_volumes_Å3": {"N": 21.6, "H": 4.7, "Co": 9.1, "C": 9.6, "O": 15.0}}, "structure": {"cell": {"a": 15.193, "b": 6.618, "c": 7.222, "beta": 95.13}, "sites": [["N", "4e", 0.4655, 0.2153, 0.7874], ["H", "4e", 0.0293, 0.1425, 0.3968], ["H", "4e", 0.0706, 0.1297, 0.6039], ["H", "4e", 0.2063, 0.0893, 0.9001], ["H", "4e", 0.2235, 0.0544, 0.3687], ["H", "4e", 0.36, 0.1031, 0.0562], ["H", "4e", 0.376, 0.043, 0.5314], ["Co", "2a", 0, 0, 0], ["C", "4e", 0.1175, 0.7437, 0.2723], ["C", "4e", 0.207, 0.7334, 0.3732], ["C", "4e", 0.2446, 0.5474, 0.4266], ["C", "4e", 0.2541, 0.588, 0.9111], ["C", "4e", 0.3293, 0.539, 0.5137], ["C", "4e", 0.3385, 0.5937, 0.0003], ["C", "4e", 0.3763, 0.7191, 0.5498], ["C", "4e", 0.4636, 0.7144, 0.6394], ["O", "4e", 0.0617, 0.2198, 0.4967], ["O", "4e", 0.0677, 0.5867, 0.2667], ["O", "4e", 0.0949, 0.5922, 0.6955]], "relaxed_in": "r²SCAN+rVV10", "starting_structure": "a measured one from the Crystallography Open Database"}, "ground_state": {"method": "r²SCAN+rVV10", "program": "our DFT code", "energy_above_hull_meV_per_atom": 214, "magnetic_order": "ferromagnetic", "kind_of_order_is_decided_in_this_method": false}, "notes_on_the_results": {"notes": ["The basins leave out 2% of the cell, where the density is under 0.001 electrons per bohr³.", "The remaining notes are on the crystal's structure and ground state.", "The magnetic order is undecided, since the lowest states are too close to rank with confidence."]}, "run_times": {"this_property": ["Our DFT code, r²SCAN+rVV10 single point with Bader charges (74 atoms, 60 k-points, spin-polarised): 2.0 min on 16 vCPUs (AMD EPYC)."]}}